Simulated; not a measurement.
{"title": "Ligand's removal by a reducing agent's fragment, on bare Mo(110): first SiF₄ dissociates at its bond to F; and in this step the two parts join again and leave", "sort": "ligand's removal by a reducing agent's fragment", "process": "Steps of this sort occur in the reducing step of a metal's deposition. These molecules and this surface are one of many combinations that were calculated for comparison, and need not be a working process.", "equation": "F* + SiF₃* → SiF₄", "notation": "A star marks what is bound to the surface.", "surface": "bare Mo(110), carrying the product of SiF₄ → SiF₃* + F*. Its Si atom is bonded to three Mo of the face's own", "molecules": ["SiF₄, silicon tetrafluoride"], "series": [{"series": "on several surfaces: first SiF₄ dissociates at its bond to F; and in this step the two parts join again and leave", "what_changes": "the surface", "here": "bare Mo(110)"}, {"series": "on bare Mo(110): first a precursor of Si dissociates at its bond to F; and in this step the two parts join again and leave", "what_changes": "the rest of the precursor", "here": "SiF₄"}], "method": {"slab": "The slab was cut from the bulk crystal, with 4 atomic layers. The lowest 2 are held at the bulk's places. The cell has r²SCAN+rVV10's own lattice constants. For this record DFT relaxed all but the 32 held atoms of the slab's 69 (Mo₆₄SiF₄), in a periodic cell of 10.89 by 10.89 Å at 109° (1.12 nm²) that is 22.5 Å high.", "dft": "Plane-wave PAW DFT in our DFT code, with a cutoff of 570 eV (around which the plane waves fade out), a 3×3 mesh of k-points centred on Γ, Gaussian smearing of 0.2 eV and a dipole correction. Each gas is one molecule in a box, at the same cutoff. Structures were converged on r²SCAN+rVV10's own forces, to 0.03 eV/Å unless a doubt says otherwise, by our optimiser, in which a learned potential only chooses the next point. Each energy is then a single point with a search for lower electronic states, magnetic ones included. The values in rev-vdW-DF2 and RPBE are such single points on r²SCAN+rVV10's structures, and not those methods' own minima or saddles. RPBE has no dispersion term, so can put a state that dispersion binds, as it does a large adsorbed molecule, far too high.", "search": "Paths were searched with the potential PET-MAD (PET-MAD-S 1.6, learned from r²SCAN without spin), with D3(BJ) added. From 1 choice of reacting atoms it relaxed 197 poses with the bonds half made, tried to climb from 9 of them to saddles, and drove the bonds from 20 other starts, and found 21 paths, repeats included. A second learned potential made 127 further searches for saddles. The path that is given began as the second potential's proposal. 5 of the lowest paths were then tried in DFT. The record gives one that runs downhill from the gas if there is one, and otherwise the lowest, preferring those without side reactions. Each saddle has a negative curvature in DFT, and was followed down on both sides. A lower path, or another reaction altogether, may exist.", "zero_point_terms": "They are harmonic, from the vibrations of 11 atoms at and around the reacting bonds, with all the others held. Each is for r²SCAN+rVV10's own states, and needn't suit a method whose value is between others.", "warnings": "The optimiser's points go through the program's interface for dynamics, which can warn of a trajectory's energy whenever the search jumps to an unrelated structure. A real change of electronic state at a given structure shows against its single point, and is then listed as a doubt."}, "known_errors": ["This sort of step hasn't been checked against measurements. Where 17 of our saddles' energies from the gas were set against experiments, mostly for small molecules on silicon and metals, r²SCAN+rVV10 was off by 0.38 eV on average (70% of their mean size), and too low in 16. On the same structures the error was 0.30 eV (55%) in rev-vdW-DF2, 0.28 eV (51%) in RPBE.", "In 97 random steps of this kind, searched with one potential, a second search with twice the tries found a path more than 0.1 eV lower, or one with no barrier, in 16, where barriers averaged 0.9 eV. Three slower ones hadn't ended, and neither search can find a mechanism that wasn't among its routes.", "On our structures, mostly of non-metals, VASP's single points repeated 133 of r²SCAN+rVV10's barriers to 0.008 eV on average (1% of their mean size), and 159 reaction energies to 0.012 eV (1%). A finer k-mesh moved such values by under 0.01 eV on average (under 1%), and by 0.17 eV at most.", "Energies are electronic ones, extrapolated to no smearing, with no zero-point, thermal or entropy terms and no spin–orbit coupling. They hold for this slab and coverage, and the slab's size wasn't varied for this case."], "doubts": ["Some of these results are doubtful; see the notes after them."], "reacting_bonds": {"site_and_mechanism": "from neighbouring sites", "bonds_to_form": ["Si65–F67"], "bonds_free_to_break_or_stay": ["Si65–Mo51", "Si65–Mo55", "Si65–Mo56", "F67–Mo52", "F67–Mo63", "F67–Mo64", "F68–Mo51", "F69–Mo56"]}, "outcome": "One saddle was found on the path. The path's largest rise is from the surface before the step to the products apart.", "values": [{"quantity": "barrier", "definition": "The energy of the saddle less that of the surface before the step. The path itself starts 0.52 eV above the latter, and no barrier between those two was calculated.", "eV": {"r²SCAN+rVV10": 0.72, "rev-vdW-DF2": 0.68, "RPBE": 0.73}, "agreement": "The slab's 2 methods with dispersion span 0.04 eV, or 6% of r²SCAN+rVV10's value.", "zero_point_term_to_add_eV": {"r²SCAN+rVV10": 0.0}}, {"quantity": "reverse barrier", "definition": "The energy of the saddle less that of the path's end.", "eV": {"r²SCAN+rVV10": 0.12, "rev-vdW-DF2": 0.15, "RPBE": 0.13}, "agreement": "The slab's 2 methods with dispersion span 0.03 eV, or 25% of r²SCAN+rVV10's value.", "zero_point_term_to_add_eV": {"r²SCAN+rVV10": -0.01}}, {"quantity": "largest rise", "definition": "Each method's own largest rise from one state to a later one, between the reactants and the products, among the states that it calculated. In r²SCAN+rVV10 it's from the surface before the step to the products apart.", "eV": {"r²SCAN+rVV10": 1.46, "rev-vdW-DF2": 1.21, "RPBE": 0.73}, "agreement": "The slab's 2 methods with dispersion span 0.25 eV, or 17% of r²SCAN+rVV10's value.", "zero_point_term_to_add_eV": {"r²SCAN+rVV10": 0.04}}, {"quantity": "reaction energy", "definition": "The energy of the products apart less that of the surface before the step. It's negative where the step releases energy. The surface after was relaxed from this path's end, and may not be in its lowest form.", "eV": {"r²SCAN+rVV10": 1.46, "rev-vdW-DF2": 1.21, "RPBE": 0.34}, "agreement": "The slab's 2 methods with dispersion agree on the sign, and span 0.25 eV, or 17% of r²SCAN+rVV10's value. RPBE, without dispersion, has the same sign as r²SCAN+rVV10.", "zero_point_term_to_add_eV": {"r²SCAN+rVV10": 0.04}}, {"quantity": "reaction energy before anything leaves", "definition": "The energy of the path's end less that of the surface before the step.", "eV": {"r²SCAN+rVV10": 0.61, "rev-vdW-DF2": 0.54, "RPBE": 0.6}, "agreement": "The slab's 2 methods with dispersion agree on the sign, and span 0.07 eV, or 11% of r²SCAN+rVV10's value. RPBE, without dispersion, has the same sign as r²SCAN+rVV10.", "zero_point_term_to_add_eV": {"r²SCAN+rVV10": 0.01}}, {"quantity": "desorption energy of what leaves", "definition": "The energy of the products apart less that of the path's end. It includes the surface's relaxation afterwards, and no barrier to it was searched for.", "eV": {"r²SCAN+rVV10": 0.85, "rev-vdW-DF2": 0.67, "RPBE": -0.26}, "agreement": "The slab's 2 methods with dispersion agree on the sign, and span 0.18 eV, or 21% of r²SCAN+rVV10's value. RPBE, without dispersion, has the opposite sign to r²SCAN+rVV10.", "zero_point_term_to_add_eV": {"r²SCAN+rVV10": 0.03}}], "rate_constants": {"about": "log₁₀ of rates in s⁻¹ over one saddle at one site, by harmonic transition-state theory. Each takes its method's energies, and r²SCAN+rVV10's quantum vibrations of the atoms that the zero-point terms cover, with those under 50 cm⁻¹ raised to that. The spread is that of the methods with dispersion. It isn't the whole error, since tunnelling, other paths, anharmonic motion and the other atoms' entropy are left out. None is given where a barrier is too low for the theory, or from a molecule that the method binds by under 3kT. They haven't been checked against measurements, and aren't rates of growth or etching.", "tables": [{"of": "From the surface before the step over the saddle. The products lie above this saddle, so the whole step can be far slower.", "rates": [{"celsius": 100, "log10_per_second": {"r²SCAN+rVV10": 2.3, "rev-vdW-DF2": 2.9, "RPBE": 2.2}, "spread_in_decades": 0.6}, {"celsius": 200, "log10_per_second": {"r²SCAN+rVV10": 4.4, "rev-vdW-DF2": 4.8, "RPBE": 4.3}, "spread_in_decades": 0.4}, {"celsius": 300, "log10_per_second": {"r²SCAN+rVV10": 5.7, "rev-vdW-DF2": 6.1, "RPBE": 5.6}, "spread_in_decades": 0.4}, {"celsius": 400, "log10_per_second": {"r²SCAN+rVV10": 6.7, "rev-vdW-DF2": 7.0, "RPBE": 6.6}, "spread_in_decades": 0.3}]}, {"of": "Backwards from the path's end over the saddle. The molecule can desorb instead, so this doesn't rank gases by how readily they react.", "rates": [{"celsius": 100, "log10_per_second": {"r²SCAN+rVV10": 11.2, "rev-vdW-DF2": 10.8, "RPBE": null}, "spread_in_decades": 0.4}, {"celsius": 200, "log10_per_second": {"r²SCAN+rVV10": 11.5, "rev-vdW-DF2": 11.2, "RPBE": null}, "spread_in_decades": 0.3}, {"celsius": 300, "log10_per_second": {"r²SCAN+rVV10": 11.7, "rev-vdW-DF2": 11.5, "RPBE": null}, "spread_in_decades": 0.2}, {"celsius": 400, "log10_per_second": {"r²SCAN+rVV10": 11.9, "rev-vdW-DF2": 11.6, "RPBE": null}, "spread_in_decades": 0.3}]}]}, "notes": ["A separate search over sites and conformers found no product of this equation alone that lies more than 0.05 eV below this path's."], "states": {"about": "All of these are r²SCAN+rVV10's, unless a key names another method. An atom's number is its place in the cell, and a bonded neighbour is any atom within about 1.3 times the sum of the covalent radii, which at a saddle can be a mere contact. Energies count from the surface before the step, with any arriving gas far away. An imaginary wavenumber is from DFT's curvature along a direction that the optimiser's model gave, so its size is a lower limit. Where a molecule has no bound empty level, its LUMO is a state of its box. A d band's centre is taken from 10 eV below the Fermi level to 5 eV above. The dipole is the whole cell's, and is positive where its positive end is on top.", "in_order": [{"state": "the surface before the step", "is": "a minimum", "energy_eV": 0.0, "lengths_Å": {"Si65–F67": 4.37, "Si65–Mo51": 2.87, "Si65–Mo55": 2.48, "Si65–Mo56": 2.91, "F67–Mo52": 2.28, "F67–Mo63": 2.27, "F67–Mo64": 2.14, "F68–Mo51": 2.36, "F69–Mo56": 2.41}, "bonded_neighbours_Å": {"Mo51": "F68 2.36, 10 Mo at 2.66 to 3.17", "Mo52": "F67 2.28, 10 Mo at 2.64 to 3.18", "Mo55": "Si65 2.48, 10 Mo at 2.69 to 3.16", "Mo56": "F69 2.41, 10 Mo at 2.67 to 3.17", "Mo63": "F67 2.27, 10 Mo at 2.66 to 3.18", "Mo64": "F67 2.14, 10 Mo at 2.62 to 3.16", "Si65": "F66 1.58, F69 1.66, F68 1.67, Mo55 2.48", "F67": "Mo64 2.14, Mo63 2.27, Mo52 2.28", "F68": "Si65 1.67, Mo51 2.36", "F69": "Si65 1.66, Mo56 2.41"}, "bader_charges_e": {"Mo51": 0.18, "Mo52": 0.17, "Mo55": 0.02, "Mo56": 0.15, "Mo63": 0.14, "Mo64": 0.2, "Si65": 2.01, "F67": -0.74, "F68": -0.87, "F69": -0.88}, "work_function_eV": 5.08, "d_band_centres_from_the_fermi_level_eV": {"Mo51": -0.46, "Mo52": -0.45, "Mo55": -0.43, "Mo56": -0.42, "Mo63": -0.42, "Mo64": -0.37}, "dipole_e_Å": -0.15}, {"state": "the path's start", "is": "a minimum", "energy_eV": 0.52, "lengths_Å": {"Si65–F67": 2.83, "Si65–Mo51": 2.55, "Si65–Mo55": 2.75, "Si65–Mo56": 3.13, "F67–Mo52": 2.28, "F67–Mo63": 2.2, "F67–Mo64": 3.26, "F68–Mo51": 3.56, "F69–Mo56": 2.52}, "other_bonds_since_the_reactants": "Mo51–F67 and Mo55–F66 formed"}, {"state": "the saddle", "is": "a saddle", "energy_eV": 0.72, "lengths_Å": {"Si65–F67": 1.9, "Si65–Mo51": 2.59, "Si65–Mo55": 2.81, "Si65–Mo56": 2.98, "F67–Mo52": 2.18, "F67–Mo63": 3.4, "F67–Mo64": 3.81, "F68–Mo51": 3.75, "F69–Mo56": 2.34}, "angles_deg": {"Mo51–Si65–F67": 69, "Mo55–Si65–F67": 122, "Mo56–Si65–F67": 80, "Mo52–F67–Si65": 119, "Mo63–F67–Si65": 116, "Mo64–F67–Si65": 154}, "imaginary_wavenumber_per_cm": 80, "bonded_neighbours_Å": {"Mo51": "Si65 2.59, 10 Mo at 2.68 to 3.21", "Mo52": "F67 2.18, 10 Mo at 2.66 to 3.19", "Mo55": "F66 2.28, 10 Mo at 2.68 to 3.18", "Mo56": "F69 2.34, 10 Mo at 2.63 to 3.21", "Mo63": "10 Mo at 2.61 to 3.15", "Mo64": "10 Mo at 2.65 to 3.14", "Si65": "F68 1.58, F69 1.67, F66 1.71, F67 1.90, Mo51 2.59", "F67": "Si65 1.90, Mo52 2.18", "F68": "Si65 1.58", "F69": "Si65 1.67, Mo56 2.34"}, "bader_charges_e": {"Mo51": 0.08, "Mo52": 0.22, "Mo55": 0.25, "Mo56": 0.17, "Mo63": -0.05, "Mo64": -0.05, "Si65": 2.27, "F67": -0.82, "F68": -0.86, "F69": -0.86}, "work_function_eV": 5.19, "dipole_e_Å": -0.21, "other_bonds_since_the_reactants": "Mo55–F66 formed"}, {"state": "the path's end", "is": "a minimum", "energy_eV": 0.61, "lengths_Å": {"Si65–F67": 1.81, "Si65–Mo51": 2.58, "Si65–Mo55": 3.11, "Si65–Mo56": 2.93, "F67–Mo52": 2.15, "F67–Mo63": 3.79, "F67–Mo64": 3.75, "F68–Mo51": 3.83, "F69–Mo56": 2.25}, "bonded_neighbours_Å": {"Mo51": "Si65 2.58, 10 Mo at 2.65 to 3.22", "Mo52": "F67 2.15, 10 Mo at 2.66 to 3.20", "Mo55": "F66 2.15, 10 Mo at 2.66 to 3.20", "Mo56": "F69 2.25, 10 Mo at 2.64 to 3.22", "Mo63": "10 Mo at 2.64 to 3.14", "Mo64": "10 Mo at 2.64 to 3.15", "Si65": "F68 1.58, F69 1.69, F67 1.81, F66 1.81, Mo51 2.58", "F67": "Si65 1.81, Mo52 2.15", "F68": "Si65 1.58", "F69": "Si65 1.69, Mo56 2.25"}, "bader_charges_e": {"Mo51": 0.03, "Mo52": 0.29, "Mo55": 0.29, "Mo56": 0.19, "Mo63": -0.05, "Mo64": -0.04, "Si65": 2.23, "F67": -0.83, "F68": -0.86, "F69": -0.85}, "work_function_eV": 5.3, "dipole_e_Å": -0.29, "other_bonds_since_the_reactants": "Mo55–F66 formed"}, {"state": "the surface after the step", "is": "a minimum", "bonded_neighbours_Å": {"Mo51": "10 Mo at 2.65 to 3.14", "Mo52": "10 Mo at 2.65 to 3.14", "Mo55": "10 Mo at 2.65 to 3.14", "Mo56": "10 Mo at 2.65 to 3.14", "Mo63": "10 Mo at 2.65 to 3.14", "Mo64": "10 Mo at 2.65 to 3.14"}, "bader_charges_e": {"Mo51": -0.07, "Mo52": -0.07, "Mo55": -0.07, "Mo56": -0.07, "Mo63": -0.07, "Mo64": -0.07}, "work_function_eV": 4.74, "dipole_e_Å": 0.08}, {"state": "the leaving gas", "is": "a molecule of SiF₄", "lengths_Å": {"Si65–F67": 1.56}, "bonded_neighbours_Å": {"Si65": "F66 1.56, F68 1.56, F67 1.56, F69 1.56", "F67": "Si65 1.56", "F68": "Si65 1.56", "F69": "Si65 1.56"}, "bader_charges_e": {"Si65": 3.4, "F67": -0.85, "F68": -0.85, "F69": -0.85}, "homo_lumo_gap_eV": {"r²SCAN+rVV10": 10.54}}]}, "structures": {"about": "Positions in Å of the reacting groups and the atoms that hold them, with the vacuum along +z. The slab is periodic in its plane, so two bonded atoms may be printed a cell apart. The minima and saddles are r²SCAN+rVV10's.", "the path's start": "Mo51 5.51 -0.03 12.69; Mo52 4.47 2.63 12.61; Mo55 8.22 -0.03 12.58; Mo56 7.25 2.58 12.62; Mo63 2.71 0.00 12.62; Mo64 1.73 2.63 12.58; Si65 6.75 0.45 14.86; F66 8.30 -0.03 15.08; F67 4.08 0.94 14.08; F68 6.04 0.03 16.21; F69 6.93 2.08 15.07", "the saddle": "Mo51 5.46 -0.02 12.63; Mo52 4.47 2.58 12.67; Mo55 8.19 -0.03 12.65; Mo56 7.29 2.62 12.59; Mo63 2.72 -0.03 12.55; Mo64 1.81 2.56 12.58; Si65 6.60 0.76 14.82; F66 8.17 0.10 14.92; F67 4.91 1.61 14.57; F68 6.17 0.36 16.29; F69 7.20 2.32 14.90", "the path's end": "Mo51 5.43 -0.02 12.58; Mo52 4.48 2.58 12.71; Mo55 8.20 -0.05 12.71; Mo56 7.29 2.61 12.58; Mo63 2.73 -0.02 12.59; Mo64 1.82 2.55 12.58; Si65 6.18 1.04 14.80; F66 7.76 0.15 14.81; F67 4.82 2.23 14.81; F68 5.91 0.66 16.31; F69 7.16 2.43 14.82"}, "notes_on_the_results": {"doubts": ["At the path's end the leaving molecule's central atom is still bonded to the metal. Its release may have a saddle of its own, which wasn't sought, so the largest rise may be too low.", "The path's start lies 0.52 eV above the surface before the step. No path up to it was converged, so a higher saddle may lie there."]}, "run_times": ["search for the lowest product with the learned potential PET-MAD and D3(BJ), 2 runs (69 atoms): 57 to 574 s each on 16 vCPUs (AMD EPYC).", "first guesses at the step's saddles with the learned potential PET-MAD and D3(BJ), 2 runs (69 atoms): 293 to 471 s each on 16 vCPUs (AMD EPYC).", "relaxations with a learned potential, and not DFT, 2 runs (64 to 69 atoms): 8 to 49 s each on one shared H100.", "checks of the proposed structures with the learned potential PET-MAD and D3(BJ), 3 runs (69 atoms): 17 to 57 s each on 8 vCPUs (AMD EPYC).", "r²SCAN+rVV10 relaxation in our DFT code, with the learned potential PET-MAD choosing the steps, 9 runs (64 to 69 atoms): 119 to 343 s each on 16 vCPUs (AMD EPYC, Intel Xeon).", "r²SCAN+rVV10 single point in our DFT code, with a search for lower electronic states, 12 runs (64 to 69 atoms): 471 to 1,231 s each on 16 vCPUs (AMD EPYC, Intel Xeon).", "r²SCAN+rVV10 relaxation of a molecule in our DFT code, with the learned potential PET-MAD choosing the steps, 2 runs (5 atoms): 21 to 48 s each on 8 vCPUs (AMD EPYC, Intel Xeon).", "r²SCAN+rVV10 single point of a molecule in our DFT code, with a search for lower electronic states, 2 runs (5 atoms): 42 to 62 s each on 8 vCPUs (Intel Xeon).", "search for the step's paths with the learned potential PET-MAD and D3(BJ) (69 atoms): 2,941 s on 16 vCPUs (AMD EPYC).", "searches for saddles and their ends with a learned potential, and not DFT, 3 runs (69 atoms): 6 to 243 s each on one shared H100.", "turning groups about their bonds, with no energies: 1 s on 4 vCPUs (AMD EPYC).", "r²SCAN+rVV10 search for saddles and their ends in our DFT code, with the learned potential PET-MAD choosing the steps (69 atoms): 2,813 s on 16 vCPUs (AMD EPYC).", "rev-vdW-DF2 single point of a molecule in our DFT code, with a search for lower electronic states (5 atoms): 46 s on 8 vCPUs (Intel Xeon).", "RPBE single point of a molecule in our DFT code, with a search for lower electronic states (5 atoms): 29 s on 8 vCPUs (Intel Xeon).", "rev-vdW-DF2 single point in our DFT code, with a search for lower electronic states (69 atoms): 253 s on 16 vCPUs (AMD EPYC).", "RPBE single point in our DFT code, with a search for lower electronic states (69 atoms): 231 s on 16 vCPUs (AMD EPYC).", "rev-vdW-DF2 single points on 3 structures in our DFT code, with a search for lower electronic states (69 atoms): 735 s on 16 vCPUs (AMD EPYC).", "RPBE single points on 3 structures in our DFT code, with a search for lower electronic states (69 atoms): 744 s on 16 vCPUs (AMD EPYC).", "r²SCAN+rVV10 force constants by finite differences in our DFT code, 4 runs (64 to 69 atoms): 1,120 to 6,409 s each on 16 vCPUs (AMD EPYC, Intel Xeon).", "r²SCAN+rVV10 force constants by finite differences in our DFT code (5 atoms): 153 s on 8 vCPUs (AMD EPYC)."]}